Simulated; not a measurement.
{"formula": "BaAgAuBi2", "space_group": "P2_1/m", "property": "relaxed structure and formation energy", "method": {"name": "r²SCAN+rVV10", "program": "dft"}, "notes": ["The values with spin–orbit coupling rest on a further run, with no atom moved. All the others leave it out. In our tests on four compounds of Pb, formation energies lay 0.12 eV per atom below measured enthalpies on average without the coupling, and 0.03 below with it.", "The hull is built from a list of measured and predicted phases of these elements, in the same method. Most of those were relaxed by a learned potential and then loosely by DFT, which in a few left the potential's cell as it was.", "In our tests the cohesive energies of 22 transition metals missed by 0.4 eV per atom on average, and a compound carries its elements' errors in proportion.", "Without spin–orbit coupling, which lowers free atoms of Tl, Pb, Bi and Po, the cohesive energy is too high.", "The states at the Fermi level are averaged over about 0.1 eV.", "A label such as Bi1 counts that element's sites, in the structure's order.", "The formation energy is relative to bcc Ba, fcc Ag, fcc Au and rhombohedral Bi.", "Our list of phases has no other structure of this formula, so none was compared."], "values": {"formation_energy_eV_per_atom": -0.499, "energy_above_hull_meV_per_atom": 52, "cohesive_energy_eV_per_atom": 3.36, "band_gap_eV": 0.0, "states_at_fermi_level_per_eV_per_atom": 0.37, "unenhanced_sommerfeld_coefficient_mJ_per_K2_per_mol_of_atoms": 0.87, "density_g_per_cm3": 10.01, "volume_Å3_per_atom": 28.53, "magnetic_order": "none", "formation_energy_with_spin_orbit_eV_per_atom": -0.476, "band_gap_with_spin_orbit_eV": 0.0, "states_at_fermi_level_with_spin_orbit_per_eV_per_atom": 0.33, "dimensions_of_bonding": 3, "is_polar": false, "nearest_neighbours_Å": {"Ag–Bi": 2.81, "Au–Bi": 2.89, "Ba–Au": 3.38}, "neighbours": {"Ba": "4 Au (1 at 3.38, 2 at 3.70 and 1 at 4.14 Å), 8 Bi at 3.64 to 3.98 Å and 4 Ag (2 at 3.75 and 2 at 3.85 Å) [1 more Bi at 4.19 Å]", "Ag": "5 Bi at 2.81 to 2.98 Å and 4 Ba (2 at 3.75 and 2 at 3.85 Å)", "Au": "4 Bi (1 at 2.89, 2 at 2.90 and 1 at 2.92 Å), 2 Au at 3.00 Å and 4 Ba (1 at 3.38, 2 at 3.70 and 1 at 4.14 Å) [2 more Au at 4.13 Å]", "Bi1": "1 Ag at 2.81 Å, 4 Au (1 at 2.89, 2 at 2.90 and 1 at 2.92 Å) and 4 Ba (2 at 3.64 and 2 at 3.92 Å) [1 more Ba at 4.19 Å]", "Bi2": "4 Ag (2 at 2.92, 1 at 2.95 and 1 at 2.98 Å), 4 Bi (2 at 3.50 and 2 at 3.54 Å) and 4 Ba (2 at 3.84, 1 at 3.94 and 1 at 3.98 Å) [distorted cuboctahedron]"}, "lowest_mixture_of_other_formulas": [{"formula": "BaAuBi", "space_group": "P6_3/mmc", "share_of_atoms": 0.6, "formation_energy_eV_per_atom": -0.918}, {"formula": "Ag", "share_of_atoms": 0.2}, {"formula": "Bi", "share_of_atoms": 0.2}], "energy_above_that_mixture_meV_per_atom": 52}, "structure": {"cell": {"a": 5.081, "b": 4.876, "c": 11.518, "beta": 91.23}, "sites": [["Ba", "2e", 0.2286, 0.25, 0.2391], ["Ag", "2e", 0.2506, 0.25, 0.6365], ["Au", "2e", 0.8275, 0.25, 0.0016], ["Bi", "2e", 0.3186, 0.25, 0.8788], ["Bi", "2e", 0.7475, 0.25, 0.5031]], "relaxed_in": "r²SCAN+rVV10", "before_relaxation": {"source": "a calculated one, made by putting other elements into a structure from the Materials Project or the Crystallography Open Database and relaxing it with the learned potential PET-OMat", "space_group": "P2_1/m", "cell": {"a": 5.185, "b": 4.927, "c": 11.765, "beta": 91.41}, "sites": [["Ba", "2e", 0.2278, 0.25, 0.2386], ["Ag", "2e", 0.2502, 0.25, 0.6386], ["Au", "2e", 0.8305, 0.25, 0.0034], ["Bi", "2e", 0.3229, 0.25, 0.8805], ["Bi", "2e", 0.7471, 0.25, 0.5041]]}}, "notes_on_the_results": {"notes": ["DFT reaches this structure both by itself and after a learned potential has taken the relaxation's first steps. No distortion of lower symmetry was looked for, except any that an order of spins or orbitals brings, so the crystal may be unstable against one.", "No lower state came from starting with parallel spins."], "on_the_method": {"known_error": "On compounds with a large volume per atom in our tests, it missed measured formation enthalpies by 0.06 eV per atom and volumes by 1.7% on average. Its competing phases and elements may have used any of our builds. Put on one zero, their energies agreed within 0.13 meV per atom in nine of ten, but about one magnetic run in fifty ended in another state."}}, "run_times": {"relaxation_and_ground_state": ["The learned potential PET-MAD, first guess at the structure, which DFT may not use (10 atoms): 10 s on 4 vCPUs (AMD EPYC).", "r²SCAN+rVV10 single point, 3 runs (10 atoms): from 17 s (120 k-points, light settings) to 21 s (32 k-points, spin-polarised) on 4 vCPUs (AMD EPYC), summing to 58 s.", "r²SCAN+rVV10 single point, 3 runs (10 atoms): from 10 s (120 k-points, spin-polarised, light settings) to 16 s (294 k-points) on 16 vCPUs (AMD EPYC), summing to 38 s.", "r²SCAN+rVV10 relaxation, 3 runs (10 atoms): from 11 s (60 k-points, 5 steps) to 29 s (294 k-points, 6 steps) on 16 vCPUs (AMD EPYC), summing to 57 s.", "r²SCAN+rVV10 single point with band energies (10 atoms, 168 k-points, bands at 226 k-points): 14 s on 16 vCPUs (AMD EPYC).", "r²SCAN+rVV10 single point with density of states (10 atoms, 64 k-points, 512-point k-mesh for the density of states): 21 s on 16 vCPUs (AMD EPYC).", "r²SCAN+rVV10+SOC single point with density of states (10 atoms, 64 k-points, 512-point k-mesh for the density of states): 50 s on 16 vCPUs (AMD EPYC).", "Together these used 53 vCPU-minutes."]}}